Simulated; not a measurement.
{"formula": "YRuF6", "space_group": "C2/m", "property": "effective masses", "method": {"name": "r²SCAN without spin–orbit coupling or phonons, as the bare bands' conductivity masses, averaged over each edge's carriers at 300 K", "program": "The DFT code and BoltzTraP2 26.3.1", "known_error": "We have no test on magnets or on bands as narrow as its electrons' and holes', whose masses depend strongly on the functional, and whose real carriers often hop as small polarons."}, "notes": ["A carrier's mass is the harmonic mean over directions.", "The distance to the next band is the least at one k-point, among the states within 0.1 eV of the edge.", "The moments are held in their order, which a real crystal may have lost at 300 K. Another order, even of nearly the same energy, can halve or double a heavy mass.", "Values are capped at 50 mₑ. A heavier mass is only rough, and the interpolation's noise can make it far too light.", "The magnetic cell is 4 times as large as the crystal's primitive cell. That folds the bands, so the next band can be the same one, brought from another wavevector.", "The remaining notes are on the crystal's structure and ground state.", "r²SCAN can choose the wrong magnetic order, or give one to a crystal that really has none."], "caution": "Some of these results are doubtful; see the notes after them.", "values": {"electron_mass_mₑ": 9.8, "electron_masses_by_direction_mₑ": {"along b": 3.3, "at 10° from the normal to the ab plane": "over 50", "at 10° from a": "over 50"}, "electron_density_of_states_mass_mₑ": 10, "effective_density_of_conduction_states_at_300_K_per_cm3": 8.4e+20, "distance_to_the_next_conduction_band_of_its_spin_eV": 0.04, "hole_mass_mₑ": "over 50", "hole_masses_by_direction_mₑ": {"at 18° from the normal to the ab plane": "over 50", "along b": "over 50", "at 18° from a": "over 50"}, "hole_density_of_states_mass_mₑ": 26, "effective_density_of_valence_states_at_300_K_per_cm3": 3.3e+21, "distance_to_the_next_valence_band_of_its_spin_eV": 0.0}, "structure": {"cell": {"a": 9.781, "b": 5.869, "c": 5.658, "beta": 124.69}, "sites": [["Y", "2a", 0, 0, 0], ["Ru", "2d", 0, 0.5, 0.5], ["F", "4i", 0.2587, 0, 0.1564], ["F", "8j", 0.0505, 0.2619, 0.314]], "relaxed_in": "r²SCAN", "starting_structure": "a calculated one from the Alexandria database"}, "ground_state": {"method": "r²SCAN", "program": "dft", "energy_above_hull_meV_per_atom": 84, "magnetic_order": "antiferromagnetic", "kind_of_order_is_decided_in_this_method": false}, "notes_on_the_results": {"notes": ["Electrons: 3.26 mₑ along b, 1400 at 10° from the normal to the ab plane and 65000 at 10° from a, with a harmonic mean of 9.76. Their density-of-states mass, with all bands and valleys, is 10.4 mₑ. At the edge's own wavevector, the next band of its spin lies 0.09 eV higher. Among the states within 0.1 eV of the edge, that vertical distance falls to about 0.04 eV.", "Holes: 62 mₑ at 18° from the normal to the ab plane, 76 along b and 210 at 18° from a, with a harmonic mean of 88. Their density-of-states mass, with all bands and valleys, is 25.7 mₑ. At the edge's own wavevector, the next band of its spin lies 0.03 eV lower. Among the states within 0.1 eV of the edge, that vertical distance falls to zero.", "The gap of these bands, 0.77 eV, is well under HSE06's, 2.64, so their edges may be other states than the real ones, or have other shapes.", "The interpolation failed our checks on a uniform k-mesh of 120 points, so these masses are from one of 270, with any finer points near the band edges.", "The remaining notes are on the crystal's structure and ground state.", "The crystal's relaxation began in space group Fm-3m with 8 atoms in the primitive cell, and didn't keep that symmetry.", "The magnetic order is undecided, since the lowest states are too close to rank with confidence.", "The gap depends on the order: in r²SCAN and on the same k-points, another state, with a net moment of 1.0 μB per formula unit, has a gap that is 0.08 eV narrower.", "Without a U, the gap in r²SCAN of a compound with moments on an open d shell can be several times too narrow.", "The ground state leaves out spin–orbit coupling, which is strong on Ru, and can change or remove the moments, and with them the order and any gap."]}, "run_times": {"this_property": ["r²SCAN single point with band energies, 10 runs (32 atoms, 80 k-points, spin-polarised): from 50 s (bands at 1 k-point) to 3.6 min (bands at 392 k-points) on 16 vCPUs (AMD EPYC), summing to 23 min.", "BoltzTraP2, band interpolation and Boltzmann transport, 2 runs (32 atoms, 20 bands): 4 s (129 irreducible k-points) and 5 s (444 irreducible k-points) on 4 vCPUs (AMD EPYC).", "Together these used 6.0 vCPU-hours."]}}